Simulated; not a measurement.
{"formula": "InAlN2", "space_group": "I-42d", "property": "point defect", "of": {"defect": "Mg on In's site"}, "method": {"name": "r²SCAN supercell at one k-point, searched from several starting structures in PBEsol, relaxed in VASP, given its energies by single points in our DFT code, corrected for its size, and set against HSE06's band edges", "program": "VASP 6.6.1 for the supercells' structures, with our DFT code for their energies, our DFT code for the band edges and the permittivity, and pydefect 0.10.1 for the correction", "known_error": "Twenty-four acceptors' levels were 0.26 eV from measured ones on average, and mostly too deep, and localised holes were up to 0.8 eV too deep; formation energies were 0.5 eV off for Schottky and Frenkel pairs, nearly all in halides, and a like calculation of neutral oxygen vacancies was 0.8 eV off. All those tests but the oxygen vacancies' had VASP's energies for the supercells, and not our DFT code's. The cells weren't relaxed again in our DFT code, which would usually change the energies only slightly. A capture's relaxation and emission peak are more sensitive to that."}, "notes": ["Charges from +1 to −1 were calculated, in a supercell of 80 atoms whose images lie 10.3 Å apart. There, at one mean-value k-point, away from Γ, VASP relaxed seven defect structures with PBEsol, and then, with r²SCAN, the best at each charge that the defect held. A relaxation stops, often at its first step in the second functional, once it is predicted to gain under 4 meV more in the first or 8 meV in the second, and that gain is counted. One that runs out of steps may have up to 50 meV left. The size correction (after Kumagai and Oba) uses a static permittivity of 10.1 to 10.4 by axis.", "The remaining notes are on the crystal's structure and ground state.", "The gap in r²SCAN is typically 20 to 30% too narrow, by our tests."], "caution": "Some of these results are doubtful; see the notes after them.", "values": {"host_band_gap_eV": 2.54, "stable_charges": null, "transition_levels": [{"charges": "0/-1", "above_valence_band_eV": null, "below_conduction_band_eV": null}], "formation_energy_with_fermi_level_at_valence_band_top_eV": {"+1": null, "0": 1.85, "-1": 2.44}, "formation_energy_with_fermi_level_in_mid_gap_eV": 1.17, "growth_for_these_energies": {"chemical_potentials_from_elements_at_0_K_eV": {"Mg": -1.4, "In": 0.0}, "in_equilibrium_with": ["the phases into which the crystal would decompose, in its place", "elemental In", "solid AlN from the Materials Project", "solid Mg₃N₂ from the Materials Project"]}, "unpaired_electrons": {"0": 1, "-1": 0}, "capture_of_a_carrier": {"charge_before": 0, "captures": "electron", "zero_phonon_line_eV": 1.94, "relaxation_energy_eV": 0.58, "mean_phonon_energy_meV": 61, "huang_rhys_factor": 9.5, "classical_barrier_to_nonradiative_capture_eV": 0.81, "emission_peak_if_radiative_eV": 1.37, "emission_width_at_300_K_eV": 0.48}}, "structure": {"cell": {"a": 4.707, "c": 9.184}, "sites": [["In", "4a", 0, 0, 0], ["Al", "4b", 0, 0, 0.5], ["N", "8d", 0.2985, 0.25, 0.125]], "relaxed_in": "r²SCAN", "starting_structure": "a calculated one from the Alexandria database"}, "ground_state": {"method": "r²SCAN", "program": "our DFT code", "energy_above_hull_meV_per_atom": 35, "magnetic_order": "none"}, "notes_on_the_results": {"notes": ["Aligned by the mean electrostatic potential, HSE06's valence-band top lies 0.59 eV below r²SCAN's, and its conduction-band bottom 0.11 eV above r²SCAN's, whose gap is 1.84 eV with the supercell's settings. Unless it is said below, a deep level stays put while those edges move, so its depth changes by that edge's shift.", "The formation energies and levels are from single points in our DFT code with r²SCAN, at the same k-point, on the structures that VASP relaxed: the perfect cell's and the defect's at charges of +1, 0 and −1, and also as the trapped hole distorts it. The elements' energies are our DFT code's too, as the chemical potentials are. The structures, the spins, the orbitals that decide which states count and the relaxation that follows a capture are VASP's. So are r²SCAN's own gap and band edges above.", "At the level (0/−1) the hole is localised on a single N (one with 2 Al, 1 In and 1 Mg neighbours). Its energy is taken from the orbital that it empties, in the distorted cell with that orbital filled, since r²SCAN would spread it out, and moves with the valence-band top from r²SCAN to HSE06. It isn't known whether the defect can turn positive, since no starting structure put a second hole into the first one's distortion.", "At a charge of −1, it has 4 N at 2.11 Å, where In had 4 N at 2.16 Å. At a charge of 0 the defect has the localised hole. 56% of its orbital is on one N, with 8% on another N nearby. The first N's 2 bonds to Al, of 1.88 Å, lengthen by 0.04 Å, its bond to Mg, of 2.11 Å, lengthens by 0.24 Å, and its bond to In, of 2.14 Å, lengthens by 0.04 Å.", "At a charge of +1 it or the atoms near it can rearrange, but the best such structure that was found didn't come out stable: it has 4 N at 2.05 to 2.16 Å, where In had 4 N at 2.16 Å, and 2 N atoms have moved 0.7 Å off their sites.", "By these energies the crystal can't form from N₂ at 1000 K and 1 bar (−1.03 eV for N), so, of the growths that its competing phases allow, the one that needs the least of that gas is taken, whether or not it is the best. These energies put the crystal 35 meV per atom above its competing phases of other formulas, so it is taken as level with them, which narrows the chemical potentials' range or fixes them.", "At a charge of 0 the defect can capture an electron from the conduction-band bottom, which frees 1.94 eV. The atoms then move, by 1.5 amu^½ Å in mass-weighted distance, and give 0.58 eV to phonons, so the emission peaks at 1.37 eV. Of that relaxation, 0.15 eV is the correction for the cell's size, mostly for the ions' polarisation beyond it. The motion and its forces are only those within the cell. By the forces that set off that motion, the phonons' mean energy is 61 meV, and so the Huang–Rhys factor is 9.5. That makes the band 0.44 eV wide at half its height in the cold, and 0.48 eV at 300 K. The two states' parabolas cross 0.81 eV up, which is the classical barrier to capture without light. Any error in HSE06's gap passes into these energies. Stiff modes rule the phonons' mean energy, so the Huang–Rhys factor is a lower bound. In our tests in GaN, this method's emission peaks were 0.15 to 0.9 eV too low.", "With the Fermi level less than 0.09 eV below the conduction-band bottom its energy is below zero, so it would form until it had pushed the Fermi level back.", "Only the nearest neighbours are listed, so longer bonds may be left out. HSE06 often makes so wide a gap too narrow, by a few tenths of an eV or, in the widest, by over 2 eV, so levels may lie further from one edge or both than is given, and one just inside the true gap may be missed. The edges' error also passes into the formation energies of charged states, and of those with a shallow or localised carrier.", "With two or more holes, this defect may have a lower structure than the search found, since the atoms around it can then bond or move in more ways than were tried. So the values that this is likeliest to change aren't given, and the others are for the structures that were found.", "The remaining notes are on the crystal's structure and ground state.", "Another structure of this formula, one from the Materials Project in space group Pna2_1, lies 22 meV per atom below the crystal."]}, "run_times": {"this_property": ["Our DFT code, r²SCAN single point, 6 runs: from 5 s (8 atoms, 5×5×5 k-mesh) to 40 s (80 atoms, 1 k-point, spin-polarised) on 4 vCPUs, summing to 2.2 min.", "Our DFT code, HSE06 single point (8 atoms, 5×5×5 k-mesh): 16 s on 16 vCPUs (AMD EPYC).", "Our DFT code, r²SCAN single point with band energies, 2 runs (8 atoms, 6×6×6 k-mesh): 7 s (bands at 4 k-points) and 9 s (bands at 20 k-points) on 4 vCPUs.", "Our DFT code, r²SCAN DFPT Γ-point phonons, permittivity and Born charges with their ground state (8 atoms, 128 k-points, further k-points of its own for the field's response): 21 s on 16 vCPUs (AMD EPYC).", "pydefect, finite-size charge corrections, 10 runs: 2 to 4 s each on 4 vCPUs (AMD EPYC), summing to 23 s.", "Its runs, timed or not, include those on the perfect crystal, and any on an element, but not those behind its hull of competing phases."]}}